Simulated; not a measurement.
{"formula": "Cd2PtBr8", "space_group": "C2/m", "property": "electric field gradients and quadrupole couplings", "method": {"name": "r²SCAN+rVV10", "program": "dft", "known_error": "In our tests on 74 crystals, 83 quadrupole couplings of various elements lay typically 10% from the measured ones, and within 25% four times in five, though small ones can be far off."}, "notes": ["The gradients are for atoms at rest. Vzz is the tensor's principal value of largest size. A coupling is the size of eQVzz/h, for the isotope's tabulated quadrupole moment Q (Stone, IAEA, INDC(NDS)-0833, 2021). A site's number counts its element's sites in the structure's order.", "Spin–orbit coupling is left out, which can move the gradients at and beside Pt. In our tests it moved some heavy elements' by next to nothing, and Bi's in Bi₂Se₃ by over half.", "The remaining notes are on the crystal's structure and ground state.", "In our tests on compounds of Rh, Ir, Pd, Pt or Au with oxygen or a halogen, the gap in r²SCAN+rVV10 was typically 30 to 50% narrower than HSE06's, which may itself be too wide.", "With spin–orbit coupling a gap in r²SCAN+rVV10 is usually too narrow, so it needn't be nearer the real one than the gap without."], "caution": "Some of these results are doubtful; see the notes after them.", "values": {"sites": {"Cd": {"Vzz_1e21_V_per_m2": 9.11, "asymmetry": 0.25}, "Pt": {"Vzz_1e21_V_per_m2": null}, "Br1": {"Vzz_1e21_V_per_m2": 49.7, "asymmetry": 0.81, "Vzz_axis": "towards a neighbouring Pt", "isotope": "79Br", "quadrupole_coupling_size_MHz": 371, "highest_NQR_line_MHz": 205}, "Br2": {"Vzz_1e21_V_per_m2": 23.6, "asymmetry": 0.09, "Vzz_axis": "towards a neighbouring Cd", "isotope": "79Br", "quadrupole_coupling_size_MHz": 176, "highest_NQR_line_MHz": 88.3}, "Br3": {"Vzz_1e21_V_per_m2": 49.1, "asymmetry": 0.61, "Vzz_axis": "towards a neighbouring Pt", "isotope": "79Br", "quadrupole_coupling_size_MHz": 366, "highest_NQR_line_MHz": 194}}}, "structure": {"cell": {"a": 13.954, "b": 7.064, "c": 6.764, "beta": 93.12}, "sites": [["Cd", "4i", 0.1537, 0, 0.4866], ["Pt", "2a", 0, 0, 0], ["Br", "4i", 0.1646, 0, 0.8762], ["Br", "4i", 0.3272, 0, 0.3889], ["Br", "8j", 0.054, 0.2454, 0.2449]], "relaxed_in": "r²SCAN+rVV10", "starting_structure": "a calculated one from the Alexandria database"}, "ground_state": {"method": "r²SCAN+rVV10", "program": "dft", "energy_above_hull_meV_per_atom": 65, "magnetic_order": "none"}, "notes_on_the_results": {"notes": ["In 10²¹ V/m², Vzz comes out as +5.49 (asymmetry 0.29) at Pt. That isn't given as a value, since it's what is left of large parts that cancel, on which our codes have disagreed.", "By Löwdin's projections, Br1's p orbital along the axis of Vzz holds 1.49 electrons, and the two across it 1.91 each on average; Br2's p orbital along the axis of Vzz holds 1.76 electrons, and the two across it 1.93 each on average; Br3's p orbital along the axis of Vzz holds 1.49 electrons, and the two across it 1.92 each on average. These counts move charge from anions to cations, so they compare only between sites with like neighbours, and to about 0.03 electron. In our tests such counts followed large changes of a gradient, but not always those of about 10%.", "Where the asymmetry is near 1, Vzz's sign and axis say little."]}, "run_times": {"this_property": ["r²SCAN+rVV10 single point with electric field gradients (11 atoms, 135 k-points): 13 s on 16 vCPUs (Intel Xeon).", "r²SCAN+rVV10 single point (11 atoms, 135 k-points): 30 s on 16 vCPUs (Intel Xeon).", "Together these used 11 vCPU-minutes."]}}